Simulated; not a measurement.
{"material": "amorphous Si₆₄Li₁₉Mg₁₇ oxide", "family": "silicate glasses and oxynitrides", "design": {"base": "Si", "second": "Li", "second_percent": 19, "third": "Mg", "third_percent": 17, "fourth": null, "fourth_percent": 0, "nitrogen": 0}, "nominal_atomic_percent": {"Li": 7.47, "Mg": 6.68, "O": 60.71, "Si": 25.15}, "method": "One cell of this glass, which learned potentials quenched from the melt and DFT then relaxed. One cell's values scatter about the glass's. Springs kept the hot anions from pairing. So fast a quench leaves more disorder than a real glass has, and the composition may really crystallise or unmix. VASP then calculated the cells in r²SCAN+rVV10 at one k-point, without spin. A cell counts as relaxed if no force is over 0.15 eV/Å. A learned potential proposes how the ions follow a strain or a field, and directions in which it slides are pinned. That can leave one cell's modulus a fifth too high. The moduli are Voigt's averages, an upper bound. Neighbours are counted within 1.32 times the cation's usual distance to its three nearest anions, and their means are over the cations. The mean bond length averages each kind of bond's median. The formation energy is from the elements' crystals and molecules, whose runs had their own cutoff and k-meshes, with no correction. The electrons' responses are plain r²SCAN's. The spectrum is of independent electrons on a finer mesh, with the empty bands raised by HSE06's shift. Tauc's line is fitted where α is 30,000 to 200,000 per cm, and no gap is given where it ends well below the cells' lowest transitions. The index is at 633 nm, from ε∞ in a finite field, with that spectrum's dispersion.", "check_against_measurements": {"summary": "Against measurements on dense films and bulk glasses of oxides and oxynitrides, this method's mean error, and its root-mean-square error in a change, were: density 1% low and 5% (45 cases); Young's modulus 18% low and 21% (29 cases); index 1% high and 3% (34 cases); dielectric constant κ 3% low and 37% (76 cases); Tauc gap 13% low and 23% (31 cases, and 1 with no value). Over amorphous materials of all sorts, they were 1% high and 2% for 50 bond lengths, and 1% high and 13% for 53 coordination numbers. No formation energy or thermal conductivity was compared.", "properties": {"density": {"bar": "met", "least_change_taken_as_resolved": "12%"}, "Young's modulus": {"bar": "missed, with an error in a change of 21% (23% among films), against a bar of 11% and 64% for predicting no change", "least_change_taken_as_resolved": "26%"}, "refractive index": {"bar": "missed, with an error in a change of 4.1% among films, against a bar of 3.5% and 19% for predicting no change", "least_change_taken_as_resolved": "7%"}, "dielectric constant κ": {"bar": "missed, with an error in a change of 37% (45% among films), against a bar of 15% and 90% for predicting no change", "least_change_taken_as_resolved": "57%"}, "Tauc gap": {"bar": "missed, with an error in a change of 23%, against a bar of 9% and 39% for predicting no change", "least_change_taken_as_resolved": "26%"}, "mean bond length": {"bar": "missed, with an error in a change of 2.7% among films, against a bar of 2% and 22% for predicting no change", "least_change_taken_as_resolved": "4%"}, "mean coordination number": {"bar": "missed, with an error in a change of 13% (15% among films), against a bar of 10% and 69% for predicting no change", "least_change_taken_as_resolved": "17%"}}}, "atoms_in_the_cell": {"Li": 8, "Mg": 7, "O": 63, "Si": 26}, "density_g_per_cm3": 2.445, "youngs_modulus_gpa": 73.839, "mean_coordination": 4.073, "mean_bond_length_angstrom": 1.772, "formation_energy_ev_per_atom": -2.901, "bulk_modulus_gpa": 47.441, "shear_modulus_gpa": 29.76, "failures": [], "structure_from_the_learned_potential": {"cubic_cell_side_angstrom": 11.025, "positions_angstrom": {"Li": [[6.187, 1.018, 7.368], [1.511, 1.408, 9.891], [8.233, 7.459, 7.868], [0.973, 6.777, 8.679], [3.946, 0.32, 0.031], [3.603, 1.068, 5.425], [8.366, 4.863, 4.967], [6.304, 1.887, 4.638]], "Mg": [[2.517, 6.409, 3.955], [0.285, 5.406, 5.889], [4.905, 9.625, 5.485], [0.166, 1.328, 5.393], [2.527, 3.356, 7.492], [1.295, 5.402, 0.628], [4.501, 6.06, 1.033]], "O": [[0.812, 10.916, 4.41], [5.039, 7.19, 10.388], [0.39, 5.328, 9.882], [4.082, 4.654, 7.249], [7.735, 3.264, 4.211], [4.391, 9.263, 8.922], [5.865, 5.06, 5.466], [3.212, 4.782, 0.252], [6.0, 7.826, 1.986], [7.437, 1.085, 2.938], [1.74, 6.779, 2.022], [1.694, 8.453, 3.949], [10.882, 0.204, 8.729], [2.677, 8.175, 10.648], [5.133, 0.326, 4.299], [10.469, 7.873, 2.703], [6.418, 10.937, 9.308], [5.528, 10.822, 1.657], [6.748, 4.029, 7.736], [0.913, 1.632, 1.735], [2.835, 2.696, 3.277], [1.782, 4.78, 4.695], [6.038, 10.031, 6.989], [10.96, 6.874, 7.083], [7.826, 7.605, 0.322], [1.132, 9.315, 1.365], [3.127, 0.227, 2.415], [4.321, 9.126, 3.356], [9.667, 8.981, 7.777], [0.854, 9.219, 6.405], [3.334, 2.121, 0.734], [9.431, 2.514, 2.155], [2.904, 2.833, 9.329], [0.287, 2.755, 3.992], [7.834, 6.612, 6.245], [4.227, 6.402, 2.989], [2.102, 2.343, 5.802], [5.272, 3.267, 10.586], [0.872, 4.362, 7.47], [5.807, 7.727, 4.769], [8.521, 1.37, 8.905], [0.427, 4.213, 1.758], [10.029, 1.8, 6.773], [9.381, 4.498, 8.2], [3.094, 10.186, 5.603], [9.713, 8.355, 5.151], [7.622, 0.758, 0.388], [8.16, 7.237, 3.131], [8.934, 10.059, 9.996], [6.341, 5.537, 0.34], [5.309, 6.962, 7.151], [0.365, 8.937, 9.853], [7.893, 9.653, 2.005], [6.972, 3.33, 1.642], [3.122, 6.866, 8.496], [10.889, 2.677, 9.22], [3.018, 6.787, 5.819], [6.845, 8.344, 9.104], [2.254, 10.816, 10.492], [7.547, 6.089, 9.146], [10.0, 5.805, 4.476], [7.795, 3.709, 10.152], [5.283, 2.433, 6.288]], "Si": [[5.528, 3.964, 6.65], [10.243, 9.775, 9.079], [3.819, 7.897, 9.56], [1.61, 9.429, 10.853], [10.561, 8.308, 6.536], [10.932, 4.288, 8.771], [3.795, 6.328, 7.084], [1.009, 8.14, 2.463], [3.633, 3.339, 10.666], [7.883, 4.55, 8.768], [2.493, 1.673, 2.047], [10.054, 1.571, 8.318], [7.607, 8.061, 1.854], [7.896, 0.271, 9.913], [6.612, 3.937, 0.206], [7.949, 2.66, 2.78], [1.65, 9.745, 5.067], [6.748, 7.002, 10.252], [7.158, 0.039, 1.756], [9.605, 7.25, 3.94], [5.087, 7.693, 3.299], [10.982, 2.855, 2.335], [6.32, 6.596, 5.898], [1.827, 3.222, 4.456], [5.954, 9.553, 8.507], [4.537, 10.706, 2.971]]}}, "structure_relaxed_by_dft": {"cubic_cell_side_angstrom": 11.007, "positions_angstrom": {"Li": [[6.195, 1.018, 7.353], [1.488, 1.416, 9.871], [8.191, 7.465, 7.857], [0.973, 6.791, 8.691], [3.961, 0.316, 0.03], [3.618, 1.067, 5.435], [8.355, 4.862, 5.004], [6.29, 1.862, 4.628]], "Mg": [[2.518, 6.393, 3.943], [0.294, 5.382, 5.885], [4.915, 9.604, 5.477], [0.168, 1.322, 5.382], [2.534, 3.339, 7.475], [1.298, 5.405, 0.624], [4.487, 6.042, 1.034]], "O": [[0.833, 10.909, 4.385], [5.024, 7.175, 10.374], [0.399, 5.326, 9.866], [4.075, 4.651, 7.235], [7.722, 3.272, 4.229], [4.376, 9.246, 8.897], [5.847, 5.051, 5.448], [3.204, 4.776, 0.249], [5.992, 7.821, 1.972], [7.416, 1.095, 2.948], [1.752, 6.774, 2.019], [1.682, 8.433, 3.955], [10.855, 0.204, 8.7], [2.663, 8.163, 10.633], [5.127, 0.312, 4.285], [10.451, 7.849, 2.698], [6.392, 10.924, 9.314], [5.519, 10.802, 1.644], [6.744, 4.004, 7.71], [0.897, 1.63, 1.722], [2.829, 2.683, 3.267], [1.795, 4.767, 4.699], [6.045, 10.014, 6.979], [10.97, 6.864, 7.068], [7.832, 7.586, 0.32], [1.12, 9.307, 1.368], [3.112, 0.214, 2.399], [4.299, 9.097, 3.337], [9.64, 8.959, 7.766], [0.842, 9.232, 6.4], [3.331, 2.119, 0.733], [9.405, 2.525, 2.155], [2.897, 2.823, 9.31], [0.289, 2.752, 3.986], [7.834, 6.593, 6.216], [4.231, 6.368, 2.984], [2.1, 2.326, 5.797], [5.268, 3.261, 10.563], [0.881, 4.342, 7.46], [5.805, 7.713, 4.754], [8.495, 1.373, 8.875], [0.438, 4.212, 1.753], [10.014, 1.824, 6.755], [9.372, 4.496, 8.182], [3.105, 10.161, 5.597], [9.697, 8.338, 5.144], [7.619, 0.782, 0.398], [8.143, 7.223, 3.131], [8.913, 10.052, 9.988], [6.334, 5.533, 0.339], [5.314, 6.951, 7.142], [0.358, 8.923, 9.838], [7.884, 9.645, 2.012], [6.946, 3.337, 1.655], [3.113, 6.851, 8.479], [10.863, 2.674, 9.218], [3.031, 6.796, 5.795], [6.83, 8.335, 9.104], [2.247, 10.81, 10.483], [7.517, 6.074, 9.118], [9.993, 5.785, 4.476], [7.794, 3.702, 10.14], [5.251, 2.421, 6.269]], "Si": [[5.515, 3.953, 6.631], [10.215, 9.76, 9.066], [3.807, 7.883, 9.545], [1.601, 9.42, 10.839], [10.549, 8.297, 6.528], [10.918, 4.284, 8.758], [3.795, 6.325, 7.067], [1.007, 8.13, 2.465], [3.629, 3.332, 10.646], [7.87, 4.536, 8.749], [2.48, 1.661, 2.035], [10.031, 1.576, 8.3], [7.603, 8.05, 1.847], [7.876, 0.285, 9.903], [6.607, 3.93, 0.209], [7.927, 2.673, 2.791], [1.656, 9.735, 5.061], [6.735, 6.982, 10.242], [7.148, 0.051, 1.76], [9.585, 7.23, 3.936], [5.079, 7.672, 3.286], [10.96, 2.857, 2.332], [6.314, 6.581, 5.88], [1.831, 3.208, 4.452], [5.942, 9.542, 8.5], [4.52, 10.677, 2.957]]}}, "run_times": ["melt and quench on the learned potential PET-MAD-S 1.6 (with VASP's single points, to correct its pressure), 6 runs (98 to 104 atoms): 2,556 to 3,080 s each on 4 vCPUs (Intel Xeon).", "r²SCAN+rVV10 relaxation in VASP, 6 runs (98 to 104 atoms): 204 to 648 s each on 16 vCPUs (AMD EPYC, Intel Xeon).", "r²SCAN response to a field in VASP, 4 runs (98 to 102 atoms): 616 to 1,063 s each on 16 vCPUs (AMD EPYC, Intel Xeon).", "r²SCAN response to a field in VASP (again, by damped steps, as the Born charges had missed their sum rule), 3 runs (98 to 102 atoms): 1,027 to 1,929 s each on 16 vCPUs (AMD EPYC, Intel Xeon).", "r²SCAN+rVV10 force constants in VASP, 4 runs (98 to 102 atoms): 356 to 543 s each on 16 vCPUs (AMD EPYC, Intel Xeon).", "r²SCAN+rVV10 elastic constants in VASP, 6 runs (98 to 104 atoms): 788 to 1,278 s each on 16 vCPUs (AMD EPYC, Intel Xeon).", "HSE06 levels in VASP, 4 runs (98 to 102 atoms): 99 to 163 s each on 16 vCPUs (AMD EPYC, Intel Xeon).", "r²SCAN optical spectrum in VASP, 4 runs (98 to 102 atoms): 279 to 637 s each on 16 vCPUs (AMD EPYC, Intel Xeon)."]}